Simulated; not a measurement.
{"formula": "TeO2", "space_group": "Pbca", "property": "point defect", "of": {"defect": "Te vacancy"}, "method": {"name": "HSE06 supercell at one k-point, with the atoms held where r²SCAN+rVV10 left them after a search in PBEsol, and corrected for its size", "program": "VASP 6.6.1, with our DFT code for the band gap and the permittivities, and pydefect 0.10.1 for the correction", "known_error": "This sort of defect wasn't checked systematically, but donors' levels deeper than 0.1 eV were 0.3 eV from measured ones on average, and anion vacancies' 0.5 eV."}, "notes": ["Charges from +2 to −4 were calculated, in a supercell of 96 atoms whose images lie 11.2 Å apart. There, at one mean-value k-point, away from Γ, VASP relaxed 58 defect structures with PBEsol, and then, with r²SCAN+rVV10, the best at each charge that the defect held. A relaxation stops, often at its first step in the second functional, once it is predicted to gain under 4 meV more in the first or 8 meV in the second, and that gain is counted. One that runs out of steps may have up to 50 meV left. The size correction (after Kumagai and Oba) uses a static permittivity of 8 to 23 by axis.", "At a charge of −2 or above, the vacancy's holes can bond the anions around it in many ways. So further starting structures brought those anions together, or moved one towards the empty site. The most promising new structures, if any, were also relaxed in r²SCAN+rVV10, and count where it finds them clearly lower. A still lower one isn't ruled out.", "Each charge's spin was chosen at a k-point that splits degenerate levels, and in PBEsol unless another came close there, so a higher one may be the true one. Only the nearest neighbours are listed, so longer bonds may be left out.", "The remaining notes are on the crystal's structure and ground state.", "A real form can lie above another if it is made at high pressure or temperature. DFT can also misrank two forms, as r²SCAN puts rutile above anatase, and hcp Co above bcc.", "The gap in r²SCAN+rVV10 is typically 20 to 30% too narrow, by our tests."], "caution": "Some of these results are doubtful; see the notes after them.", "values": {"host_band_gap_eV": 3.29, "stable_charges": null, "transition_levels": [{"charges": "+2/0", "above_valence_band_eV": null, "below_conduction_band_eV": null}, {"charges": "0/-2", "above_valence_band_eV": null, "below_conduction_band_eV": null}, {"charges": "-2/-4", "above_valence_band_eV": null, "below_conduction_band_eV": null}]}, "structure": {"cell": {"a": 5.359, "b": 5.61, "c": 12.159}, "sites": [["Te", "8c", 0.0205, 0.123, 0.1177], ["O", "8c", 0.139, 0.1697, 0.9715], ["O", "8c", 0.2137, 0.0808, 0.6666]], "relaxed_in": "r²SCAN+rVV10", "starting_structure": "a measured one from the Crystallography Open Database"}, "ground_state": {"method": "r²SCAN+rVV10", "program": "our DFT code", "energy_above_hull_meV_per_atom": 7, "magnetic_order": "none"}, "notes_on_the_results": {"notes": ["VASP then ran HSE06 on six of the defect's structures and on the perfect cell, with the atoms held. Those are the states that were stable in r²SCAN or might become so, and the hybrid hasn't tested any other charge. The valence-band top is the perfect cell's highest level, moved by r²SCAN's step from its k-point to the true top, and the gap of 3.3 eV is HSE06's by our DFT code. These values leave out spin–orbit coupling, which narrows the ground state's gap by 0.07 eV.", "As the Fermi level rises through the gap, the defect's charge seems to go from +2 to 0, then −2, then −4. (+2/0) isn't settled, and came out 1.04 eV above the valence-band top and 2.25 eV below the conduction-band bottom. It takes more than one electron at once (negative U), and there the charge +1 lies 0.39 eV higher. (0/−2) isn't settled, and came out 1.32 eV above the valence-band top and 1.97 eV below the conduction-band bottom. It takes more than one electron at once (negative U), and there the charge −1 lies 0.59 eV higher. (−2/−4) isn't settled: at a charge of −3, the search for a trapped hole found only one that has at most a quarter of its orbital on any one atom, and whose depth this method can't give. Such a carrier can still be a small polaron that one atom shares with its neighbours. By r²SCAN or r²SCAN+rVV10, with the self-interaction taken out, most that we examined had over two thirds of their orbital on seven atoms. Whatever that state's energy, the charges −2 and −4 cross 1.81 eV above the valence-band top and 1.49 eV below the conduction-band bottom. The charge of −2 may not be stable at all, since the state at a charge of −3 may lie lower.", "Counting from the valence-band top, the study from r²SCAN+rVV10's energies, in the same gap, has (+2/−2) at 1.12 eV; (−2/−4) unsettled at 1.74 eV. Not all of that study's levels are settled.", "At a charge of −4, its 4 nearest O (at first 1.91 to 2.15 Å away) move by up to 0.6 Å outwards. At a charge of −2, one O atom nearby moves 1.2 Å away from the site, and then has 1 Te at 1.84 Å, while one other O atom moves 0.7 Å away from the site. At a charge of 0, with two unpaired electrons and 93% of the atoms' spin on two O, one O atom nearby moves 1.6 Å, into the empty site, and then has 1 O at 1.23 Å. At a charge of +2, one O atom nearby moves 1.5 Å away from the site, and then has 2 Te at 1.91 to 2.04 Å, while 3 other O atoms move 0.8 to 1.2 Å, and two O have formed a bond of 1.44 Å.", "At a charge of 0, HSE06 leaves a force of 1.4 eV/Å, net of any in the perfect cell, on an atom, so that state might gain up to some tenths of an eV by relaxing.", "HSE06 often makes so wide a gap too narrow, by a few tenths of an eV or, in the widest, by over 2 eV, so levels may lie further from one edge or both than is given, and one just inside the true gap may be missed.", "The remaining notes are on the crystal's structure and ground state.", "The crystal lies 7 meV per atom above another structure of this formula, a measured one (COD 1530871) in space group P4_32_12, whose strongest bonds, judged by their lengths, form a three-dimensional network."]}, "run_times": {"this_property": ["Our DFT code, r²SCAN single point, 2 runs (24 atoms): 9 s (24 k-points) and 24 s (100 k-points) on 4 vCPUs (AMD EPYC).", "Our DFT code, r²SCAN single point with band energies (24 atoms, 24 k-points, bands at 70 k-points): 13 s on 16 vCPUs (AMD EPYC).", "Our DFT code, r²SCAN single point with band energies, 2 runs (24 atoms): 12 s (24 k-points, bands at 12 k-points) and 24 s (64 k-points, bands at 4 k-points) on 4 vCPUs (AMD EPYC).", "Our DFT code, HSE06 single point with band energies (24 atoms, 24 k-points, bands at 1 k-point): 91 s on 16 vCPUs (AMD EPYC).", "Our DFT code, r²SCAN DFPT Γ-point phonons, permittivity and Born charges with their ground state (24 atoms, 48 k-points, further k-points of its own for the field's response): 84 s on 16 vCPUs (AMD EPYC).", "pydefect, finite-size charge corrections, 65 runs: 2 to 10 s each on 4 vCPUs, summing to 3.6 min.", "Its runs, timed or not, include those on the perfect crystal, and the semilocal search for the defect's structures."]}}